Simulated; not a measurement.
{"material": "amorphous Zr₇₆Ba₁₇Ti₇ oxide", "nominal_atomic_percent": {"Ba": 6.01, "O": 64.66, "Ti": 2.47, "Zr": 26.86}, "how_its_cells_were_made": "The learned potential PET-MAD-S 1.6 cooled 6 melts of about 100 atoms (starting temperature 3800 to 4200 K) at 83 to 92 K/ps, with its pressure corrected to DFT's, to 45% of their starting temperature, and then to 300 K in a few ps. VASP, in r²SCAN+rVV10 without spin, then relaxed each glass's atoms and volume at 0 K. Springs kept the hot anions from pairing. So fast a quench leaves more disorder than a real glass has, and the composition may really crystallise or unmix.", "cell": "Number 6 of 6. One cell's values scatter about the glass's.", "atoms_in_the_cell": {"Ba": 6, "O": 66, "Ti": 3, "Zr": 27}, "structure": {"method": "A learned potential's quench, last relaxed in r²SCAN+rVV10 by our DFT code.", "cubic_cell_side_angstrom": 11.208, "positions_angstrom": {"Ba": [[2.85, 9.26, 4.34], [7.56, 1.02, 3.12], [6.67, 8.15, 3.63], [10.16, 3.0, 7.21], [8.97, 9.87, 8.13], [0.79, 1.56, 10.22]], "O": [[11.07, 4.0, 0.29], [0.36, 9.38, 3.49], [0.82, 4.95, 7.31], [2.78, 3.43, 9.61], [7.43, 2.42, 0.72], [3.56, 9.41, 7.98], [8.63, 6.62, 4.5], [6.97, 2.31, 8.03], [8.35, 4.52, 5.98], [10.14, 6.01, 2.26], [9.79, 0.46, 6.61], [0.36, 9.99, 0.68], [2.76, 10.96, 2.09], [0.14, 10.39, 9.15], [2.42, 7.11, 5.69], [4.77, 3.4, 1.98], [10.0, 7.0, 7.56], [7.33, 8.22, 6.88], [3.87, 5.72, 3.42], [7.02, 4.2, 3.29], [6.6, 10.66, 5.61], [2.05, 7.45, 11.2], [8.76, 8.2, 1.88], [4.83, 8.15, 5.52], [5.17, 7.49, 8.24], [3.91, 2.44, 4.19], [5.5, 4.28, 10.63], [11.12, 1.46, 1.35], [1.79, 6.84, 2.55], [10.44, 0.66, 3.68], [9.42, 8.67, 10.54], [8.31, 4.88, 0.3], [1.41, 11.13, 5.85], [7.27, 7.31, 10.63], [10.41, 3.52, 4.68], [3.26, 4.67, 5.65], [9.22, 9.18, 4.64], [6.36, 2.69, 5.34], [4.18, 2.41, 6.98], [2.8, 6.3, 8.1], [10.9, 6.67, 10.95], [0.1, 6.55, 4.84], [1.19, 4.29, 2.84], [9.34, 3.24, 2.37], [6.66, 10.03, 1.75], [5.02, 0.69, 2.31], [7.45, 5.5, 8.17], [1.32, 8.21, 8.72], [4.5, 6.85, 10.71], [9.2, 2.47, 10.0], [1.75, 1.48, 3.57], [5.11, 1.37, 10.43], [5.82, 6.13, 1.69], [4.11, 11.21, 5.88], [5.6, 9.67, 10.59], [0.28, 9.02, 6.47], [7.94, 11.1, 10.29], [4.89, 4.86, 7.96], [4.28, 8.56, 2.17], [2.82, 2.14, 0.79], [2.52, 0.57, 8.5], [3.17, 9.92, 10.64], [5.87, 11.0, 8.15], [2.84, 4.95, 0.67], [5.81, 5.46, 5.54], [1.53, 2.57, 6.87]], "Ti": [[3.72, 3.5, 11.14], [3.5, 1.65, 2.47], [9.38, 3.32, 0.41]], "Zr": [[4.57, 10.23, 1.14], [7.13, 1.66, 10.05], [4.18, 11.12, 9.34], [1.88, 5.63, 4.23], [8.4, 6.57, 6.62], [10.21, 7.8, 3.56], [0.7, 11.03, 2.27], [0.27, 8.69, 10.49], [4.23, 6.45, 6.52], [1.52, 10.15, 7.73], [0.88, 5.64, 1.07], [8.95, 4.66, 3.94], [0.02, 2.62, 3.07], [3.28, 7.88, 9.5], [2.71, 4.03, 7.66], [3.83, 6.7, 1.5], [6.51, 4.03, 6.98], [0.8, 6.92, 7.06], [10.6, 10.56, 5.24], [9.05, 6.82, 0.46], [5.62, 9.31, 6.91], [2.71, 1.5, 5.7], [6.48, 4.28, 1.27], [5.76, 1.1, 6.47], [5.01, 4.13, 4.09], [5.99, 6.09, 9.55], [7.47, 9.39, 0.07]]}}, "density": {"method": "The volume that VASP's r²SCAN+rVV10 gave after the learned potential's quench.", "known_error": "It was 4% from the measured density (root mean square) in 45 oxide glasses and dense films.", "g_per_cm3": 5.29}, "thermal_conductivity": {"method": "Calculated by the harmonic theory of Allen and Feldman, in r²SCAN+rVV10 without spin, by our plane-wave PAW DFT code. That relaxed the cell's atoms again at its volume, to 0.003 eV/Å, and found its force constants by perturbation theory, at 500 eV and Γ. They were interpolated to 4×4×4 wavevectors, with the long-ranged forces of the Born charges. A mode's diffusivity sums its couplings to the others by the heat flux, and we gave that sum's delta function a Gaussian's standard deviation of 1.1 meV, which is four spacings of the lower half of the modes. The modes have Bose–Einstein statistics, and the structure is frozen at every temperature. Anharmonicity, the long free paths of sound waves, any electrons' heat and a film's interfaces are left out.", "known_error": "It usually reads low, and it failed its check on films. For about 55 bulk oxide glasses at room temperature, it gave a median 0.8 of the measured value, and 0.65 to 1.1 for eight in ten. About a quarter of those were measured as diffusivities, which we multiplied by our own heat capacities. For 19 oxide and nitride films the median was 0.8 too, but that range was 0.5 to 1.6, and it predicted the changes between one laboratory's films no better than assuming none. In–Zn and In–Ga–Zn oxides read 0.45 to 0.75, and no oxide of Hf or Zr could be checked. Other temperatures are nearly unchecked, and the cold values can be much lower still, as Si₃N₄'s was at 100 K.", "at_300_k_w_per_m_k": 0.873, "along_x_y_and_z_at_300_k_w_per_m_k": [0.816, 0.996, 0.808], "by_temperature_w_per_m_k": {"100 K": 0.448, "150 K": 0.615, "200 K": 0.734, "250 K": 0.816, "300 K": 0.873, "400 K": 0.943, "500 K": 0.982, "600 K": 1.0}}, "dielectric_response": {"method": "Perturbation theory in r²SCAN+rVV10 by our DFT code, on a shifted 2×2×2 mesh, with the ions' part from the harmonic modes at Γ. One soft mode can dominate that part in a cell.", "known_error": "These weren't themselves checked against measurements. In 356 oxide cells both constants were a median 2% above those of a method in VASP, whose static constant erred by about 25% against measured oxides. That one was 1.6 to 1.8 times too high for five of nine films with much La or Zr, and only 0.4 to 0.6 of the four highest measured constants, those of Nb₂O₅, SrTa₂O₆, LaLuO₃ and a bismuth borate.", "electronic_dielectric_constant": 4.38, "static_dielectric_constant": 25.6, "mean_born_charges_e": {"Ba": 2.9, "O": -2.52, "Ti": 4.69, "Zr": 4.99}}, "run_times": ["r²SCAN+rVV10 relaxation, perturbation theory with a field and Allen–Feldman sums in our DFT code (102 atoms): 553 s on 16 vCPUs (AMD EPYC)."]}